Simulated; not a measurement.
{"formula": "MnSn2", "space_group": "I4/mcm", "property": "orbital make-up of the electronic states", "method": {"name": "r²SCAN, with Löwdin's projections of the states", "program": "our DFT code", "known_error": "In our tests on 61 crystals, our DFT code and VASP agreed within 0.05 eV on a centre and 1 point on a share nine times in ten, but another choice of orbitals often changes a share by 10 to 60% of itself, and typically moves a centre by 0.1 eV, or by 0.3 for an early metal's d and 0.7 for a metal's p."}, "notes": ["Our DFT code projects the states on free atoms' orbitals, made orthogonal by Löwdin's method, and our own script averages over energy, so counts and shares are approximate.", "A shell's centre is the mean energy of the middle 80% of its filled states, over all its element's atoms, and its marks are the means around their 10% and 90% points. Its count includes its share of the bonds, so a formally empty shell has one too.", "Energies are from the Fermi level, and states are counted down to −12 eV, or −17 for Sn 5s and Sn 5p. A shell may have gaps between its marks, so its centre is a mean and needn't be a level. Weight in a distant band can pull a mark far out, and the centre too.", "Densities of states are of both spins, and are converged to about 5%, except beside narrow peaks and in dips. Those at the Fermi level are averaged over about 0.1 eV, so beside a steep edge they take in its tail.", "The rest of the states lies in shells that aren't named, such as most elements' outer s, or in no orbital, as between the atoms. Most metals' empty p shells aren't projected on, so their neighbours' counts and shares take in part of that weight.", "These states are calculated without spin–orbit coupling, which would split Sn 5p.", "The remaining notes are on the crystal's structure and ground state.", "r²SCAN puts grey tin, the reference for Sn, about 0.1 eV per atom too far below white tin, the metal (against the real difference in Mehl et al., arXiv:2010.07168). So a metal's formation energy can be about 0.1 eV too high for each Sn atom, as our fit to measured intermetallics also finds, with a wide scatter. That changes its energy above the hull only where elemental Sn is a competing phase.", "r²SCAN can give a metal moments that are too large, or that the real one lacks, and can choose the wrong order.", "r²SCAN's large moments on Mn made several metals' volumes over 5% too large in our tests."], "caution": "The crystal's structure or ground state is in some doubt; see the notes after the results.", "structure": {"cell": {"a": 6.734, "c": 5.577}, "sites": [["Mn", "4a", 0, 0, 0.25], ["Sn", "8h", 0.1656, 0.6656, 0]], "relaxed_in": "r²SCAN", "starting_structure": "a measured one from the Crystallography Open Database"}, "values": {"filled_shells": {"Mn 3d": {"electrons_per_atom": 5.7, "centre_eV": -2.81, "lower_mark_eV": -4.3, "upper_mark_eV": -0.9}, "Sn 5s": {"electrons_per_atom": 1.6, "centre_eV": -7.03, "lower_mark_eV": -10.1, "upper_mark_eV": -2.2}, "Sn 5p": {"electrons_per_atom": 2.6, "centre_eV": -3.35, "lower_mark_eV": -8.2, "upper_mark_eV": -0.7}}, "states_at_the_fermi_level_per_eV_per_atom": 0.36, "mean_states_per_eV_per_atom_in_ranges_from_the_fermi_level": {"−1.5 to 0 eV": 0.58, "−0.3 to 0 eV": 0.43, "0 to 0.3 eV": 0.43, "0 to 1.5 eV": 0.55}, "shares_at_the_fermi_level_percent": {"Sn 5p": 45, "Mn 3d": 42, "Sn 5s": 7, "the rest": 7}, "states_at_the_fermi_level_per_eV_per_atom_of_its_element": {"Mn 3d": 0.45, "Sn 5s": 0.037, "Sn 5p": 0.24}}, "ground_state": {"method": "r²SCAN", "program": "our DFT code", "energy_above_hull_meV_per_atom": 49, "magnetic_order": "antiferromagnetic"}, "notes_on_the_results": {"notes": ["Within 1.5 eV of the Fermi level the density of states, per eV and atom and averaged over about 0.1 eV, is highest (0.69) at −0.55 eV. Within 1.5 eV of the Fermi level it is lowest (0.36) at the Fermi level.", "The remaining notes are on the crystal's structure and ground state.", "Its volume ends 6% larger than in the measured structure from which it began, which is beyond the usual error.", "In its magnetic order, a distortion shifts atoms by up to 0.03 Å, which is averaged out in the structure that is given."]}, "run_times": {"this_property": ["Our DFT code, r²SCAN single point with density of states (24 atoms, 144 k-points, 600-point k-mesh for the density of states, spin-polarised): 65 s on 16 vCPUs (AMD EPYC)."]}}